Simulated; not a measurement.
{"formula": "Gd3Ag2Al7", "space_group": "R-3m", "property": "optical response and colour of a metal", "method": {"name": "r²SCAN", "program": "dft", "known_error": "In our tests on 21 metals, its reflectance near 633 nm missed the measured one by 4 percentage points in the median, but by 19 to 28 in copper, TiN and AuAl₂, and in an earlier test by 38 in VN."}, "notes": ["The spectrum is that of independent particles, without local fields or spin–orbit coupling. The free electrons' damping isn't calculated, but taken as 0.1 eV. The transitions between bands are smeared by 0.1 eV, and their lifetimes, which would smooth peaks and dips, are left out.", "A reflectance is a flat surface's at normal incidence, and the colour is that of its mirror reflection in daylight. They and ε are means over polarisations. The film is free-standing and has that mean ε, and the sunlight is AM1.5G. The sphere is far smaller than the wavelength, and a value for a range is a mean over photon energy.", "These are the figures of the magnetic order that is given, and can change much with that order. The plasma energy and colour can be far off if the moments are false. r²SCAN misplaces the f levels of Gd, so the transitions from or to them are unreliable.", "The lowest plasmon is taken as the first energy at which ε₁ rises through zero with an ε₂ under 2, or under 5 if that zero is sharp. The strongest peak of energy loss can lie far higher. Over 8 eV ε₁ often grazes zero, so the plasmon can be many eV wide, and another zero could have counted. Its energy hasn't been tested against measurement.", "The remaining notes are on the crystal's structure and ground state.", "r²SCAN can choose the wrong magnetic order in a metal."], "caution": "The crystal's structure or ground state is in some doubt; see the notes after the results.", "values": {"unscreened_plasma_energy_of_free_electrons_eV": 3.71, "least_unscreened_plasma_energy_over_polarisations_eV": 3.28, "polarisation_of_plasmon_and_onset": "across c", "lowest_plasmon_eV": 14.0, "interband_onset_eV": null, "reflectance_percent": {"450 nm": 56, "550 nm": 56, "633 nm": 56, "650 nm": 56}, "permittivity_at_633_nm": {"ε1": 2.4, "ε2": 26}, "interband_ε2": {"0.5 eV": 39, "0.75 eV": 29, "1 eV": 32, "1.25 eV": 34, "1.5 eV": 31, "2 eV": 26, "3 eV": 18, "5 eV": 7.2}, "colour_CIELAB": {"L*": 80, "a*": 0, "b*": 0, "C*": 0}, "sunlight_absorbed_by_an_opaque_piece_percent": 42, "daylight_through_a_10_nm_film_percent": 18, "width_of_hyperbolic_range_eV": 0.0, "absorption_of_a_small_sphere_in_water_um2_per_um3": {"400 to 700 nm": 12, "700 to 1350 nm": 4.3}, "mean_interband_ε2_from_800_to_2500_nm": 32}, "structure": {"cell": {"a": 5.564, "c": 26.307}, "sites": [["Gd", "3a", 0, 0, 0], ["Gd", "6c", 0, 0, 0.1425], ["Ag", "6c", 0, 0, 0.3356], ["Al", "3b", 0, 0, 0.5], ["Al", "18h", 0.1632, 0.8368, 0.2504]], "relaxed_in": "r²SCAN", "starting_structure": "a measured one from the Crystallography Open Database"}, "ground_state": {"method": "r²SCAN", "program": "dft", "energy_above_hull_meV_per_atom": 0, "magnetic_order": "ferromagnetic", "kind_of_order_is_decided_in_this_method": false}, "notes_on_the_results": {"notes": ["The free electrons' plasma energy is 3.71 eV (3.9 across c and 3.3 along c). The plasmon is given for light polarised across c, where the crystal conducts best. That polarisation's ε₁ first rises through zero at 0.78 eV, but with an ε₂ of 33 that is too damped to count as a plasmon. The lowest zero that is sharp, or has little loss, is the plasmon at 14.00 eV.", "For light polarised across c, the ε₂ of the transitions between bands is already over 1 at 0.3 eV, the lowest energy that is looked at, so no onset is given. A clear window, in which it stays under 1 just above the plasmon, is looked for only where the plasmon lies under 5 eV.", "At 633 nm, depending on the polarisation, it reflects 55% across c and 58% along c, a contrast of 3 points.", "The absorption of a small sphere of it in water has no strong, clear peak between 0.5 and 5 eV, but rises to 67 μm² per μm³ by 5 eV. The sphere's plasmon needs ε₁ near −3.5 and a small ε₂.", "From 2.02 eV to 2.33 eV, ε₁ is negative for one polarisation and positive for another, and that is the widest of several such stretches. But to count as hyperbolic it has to be larger in size than ε₂ in both, and no such range is 0.05 eV wide. Within that stretch it comes nearest at 2.10 eV, where ε is 1.7 + 24i across c and −1.9 + 26i along c.", "The remaining notes are on the crystal's structure and ground state.", "The magnetic order is undecided, since the lowest states are too close to rank with confidence."]}, "run_times": {"this_property": ["r²SCAN single point with independent-particle optics (12 atoms, 392 k-points, 104 empty bands, spin-polarised): 9.8 min on 16 vCPUs (AMD EPYC)."]}}